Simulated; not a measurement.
{"formula": "CsLi(NH2)2", "space_group": "P6_222", "property": "band gap", "method": {"name": "HSE06, without phonons or spin–orbit coupling, but for the values that name the coupling", "program": "dft", "known_error": "In our tests on 150 semiconductors to which it gave 1 to 4 eV, HSE06 missed the measured gap by 0.3 eV on average, and was up to about 1 eV too narrow in ionic ones."}, "values": {"band_gap_eV": 3.67, "gap_type": "indirect", "valence_top_at": "M", "conduction_bottom_at": "Γ", "least_direct_gap_eV": 3.72, "least_direct_gap_at": "Γ", "band_gap_with_spin_orbit_eV": 3.67}, "structure": {"cell": {"a": 6.319, "c": 8.3}, "sites": [["Cs", "3c", 0.5, 0, 0], ["Li", "3b", 0, 0, 0.5], ["N", "6i", 0.1439, 0.2878, 0], ["H", "12k", 0.0957, 0.4039, 0.052]], "relaxed_in": "r²SCAN", "starting_structure": "a calculated one from the Materials Project"}, "ground_state": {"method": "r²SCAN", "program": "dft", "energy_above_hull_meV_per_atom": 0, "band_gap_eV": 2.86, "magnetic_order": "none"}, "notes_on_the_results": {"notes": ["Spin–orbit coupling doesn't change the gap in r²SCAN on this structure, and so is taken not to change HSE06's."]}, "run_times": {"this_property": ["HSE06 single point with band energies (24 atoms, 48 k-points, bands at 4 k-points): 24 s on 16 vCPUs (AMD EPYC).", "r²SCAN+SOC single point with band energies (24 atoms, 48 k-points, with a search for the band edges over many further k-points): 25 s on 16 vCPUs (AMD EPYC).", "Together these used 13 vCPU-minutes.", "Of these, the runs added for a study of the band edges with spin–orbit coupling (methods run: r²SCAN+SOC) used 6.7 vCPU-minutes.", "A calculation may also rest on runs that weren't added for it."]}}